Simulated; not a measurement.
{"formula": "K2La2Ti3O10", "space_group": "I4/mmm", "property": "electric field gradients and quadrupole couplings", "method": {"name": "r²SCAN", "program": "dft", "known_error": "In our tests on 74 crystals, 83 quadrupole couplings of various elements lay typically 10% from the measured ones, and within 25% four times in five, though small ones can be far off."}, "notes": ["The gradients are for atoms at rest. Vzz is the tensor's principal value of largest size. A coupling is the size of eQVzz/h, for the isotope's tabulated quadrupole moment Q (Stone, IAEA, INDC(NDS)-0833, 2021). A site's number counts its element's sites in the structure's order.", "The remaining notes are on the crystal's structure and ground state.", "The gap in r²SCAN is typically 20 to 30% too narrow, by our tests."], "caution": "Some of these results are doubtful; see the notes after them.", "values": {"sites": {"K": {"Vzz_1e21_V_per_m2": 1.09, "asymmetry": 0.0, "isotope": "39K", "quadrupole_coupling_size_MHz": 1.59, "highest_NQR_line_MHz": 0.793}, "La": {"Vzz_1e21_V_per_m2": 1.92, "asymmetry": 0.0, "Vzz_axis": "along c", "isotope": "139La", "quadrupole_coupling_size_MHz": 9.56, "highest_NQR_line_MHz": 2.05}, "Ti1": {"Vzz_1e21_V_per_m2": -3.07, "asymmetry": 0.0, "isotope": "49Ti", "quadrupole_coupling_size_MHz": 18.3, "highest_NQR_line_MHz": 3.93}, "Ti2": {"Vzz_1e21_V_per_m2": -2.27, "asymmetry": 0.0, "isotope": "49Ti", "quadrupole_coupling_size_MHz": 13.6, "highest_NQR_line_MHz": 2.91}, "O1": {"Vzz_1e21_V_per_m2": -0.46, "asymmetry": 0.0, "isotope": "17O", "quadrupole_coupling_size_MHz": 0.285, "highest_NQR_line_MHz": 0.086}, "O2": {"Vzz_1e21_V_per_m2": -0.89, "asymmetry": 0.0, "isotope": "17O", "quadrupole_coupling_size_MHz": 0.549, "highest_NQR_line_MHz": 0.165}, "O3": {"Vzz_1e21_V_per_m2": -1.68, "asymmetry": 0.0, "isotope": "17O", "quadrupole_coupling_size_MHz": 1.04, "highest_NQR_line_MHz": 0.311}, "O4": {"Vzz_1e21_V_per_m2": 1.95, "asymmetry": 0.87, "isotope": "17O", "quadrupole_coupling_size_MHz": 1.21, "highest_NQR_line_MHz": 0.326}}}, "structure": {"cell": {"a": 3.881, "c": 29.713}, "sites": [["K", "4e", 0, 0, 0.2922], ["La", "4e", 0, 0, 0.4282], ["Ti", "2a", 0, 0, 0], ["Ti", "4e", 0, 0, 0.1408], ["O", "4c", 0, 0.5, 0], ["O", "4e", 0, 0, 0.0645], ["O", "4e", 0, 0, 0.1995], ["O", "8g", 0, 0.5, 0.1275]], "relaxed_in": "r²SCAN", "starting_structure": "a calculated one from the Materials Project"}, "ground_state": {"method": "r²SCAN", "program": "dft", "energy_above_hull_meV_per_atom": 0, "magnetic_order": "none"}, "notes_on_the_results": {"notes": ["Where the asymmetry is near 1, Vzz's sign and axis say little."]}, "run_times": {"this_property": ["r²SCAN single point with electric field gradients (17 atoms, 200 k-points): 15 s on 4 vCPUs (AMD EPYC)."]}}